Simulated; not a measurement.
{"formula": "Al2O3", "space_group": "R-3c", "property": "point defect", "of": {"defect": "Y on Al's site"}, "method": {"name": "r²SCAN supercell at one k-point, searched from several starting structures in PBEsol, corrected for its size, and set against HSE06's band edges, with the energies of the states that are stable or nearly so from a larger supercell of 190 atoms", "program": "VASP 6.6.1, with our DFT code for the band edges and the permittivity, and pydefect 0.10.1 for the correction", "known_error": "This sort of defect wasn't checked systematically, but donors' levels deeper than 0.1 eV were 0.4 eV from measured ones on average, and anion vacancies' 0.6 eV, and localised holes were up to 0.8 eV too deep; formation energies were 0.5 eV off for Schottky and Frenkel pairs, nearly all in halides, and a like calculation of neutral oxygen vacancies was 0.8 eV off; those tests had no larger supercell."}, "notes": ["Charges from +2 to −2 were calculated, in a supercell of 80 atoms whose images lie 9.5 Å apart. There, at one mean-value k-point, away from Γ, VASP relaxed 26 defect structures with PBEsol, and then, with r²SCAN, the best at each charge that the defect held. A relaxation stops, often at its first step in the second functional, once it is predicted to gain under 4 meV more in the first or 8 meV in the second, and that gain is counted. One that runs out of steps may have up to 50 meV left. The size correction (after Kumagai and Oba) uses a static permittivity of 9.3 to 11.3 by axis.", "O₂ is taken as no richer than at 1000 K and 1 bar, and all else is at 0 K.", "The remaining notes are on the crystal's structure and ground state.", "The gap in r²SCAN is typically 20 to 30% too narrow, by our tests."], "caution": "Some of these results are doubtful; see the notes after them.", "values": {"host_band_gap_eV": 8.09, "stable_charges": [1, 0], "transition_levels": [{"charges": "+1/0", "above_valence_band_eV": 1.2, "below_conduction_band_eV": 6.89, "kind": "hole localised at the defect"}], "formation_energy_with_fermi_level_at_valence_band_top_eV": {"+1": 1.77, "0": 2.97, "-1": 11.57, "-2": 19.8}, "formation_energy_with_fermi_level_in_mid_gap_eV": 2.97, "growth_for_these_energies": {"favours_the_defect": "most", "chemical_potentials_from_elements_at_0_K_eV": {"Y": -1.82, "Al": -0.02}, "in_equilibrium_with": ["solid Y₃Al₅O₁₂ from the Materials Project"]}, "unpaired_electrons": {"+1": 1, "0": 0}, "capture_of_a_carrier": {"charge_before": 1, "captures": "electron", "zero_phonon_line_eV": 6.89, "relaxation_energy_eV": 1.58, "mean_phonon_energy_meV": 83, "huang_rhys_factor": 19.0, "classical_barrier_to_nonradiative_capture_eV": 4.46, "emission_peak_if_radiative_eV": 5.31, "emission_width_at_300_K_eV": 0.89}}, "structure": {"cell": {"a": 4.759, "c": 12.995}, "sites": [["Al", "12c", 0, 0, 0.1481], ["O", "18e", 0.3064, 0, 0.25]], "relaxed_in": "r²SCAN", "starting_structure": "a measured one from the Crystallography Open Database"}, "ground_state": {"method": "r²SCAN", "program": "our DFT code", "energy_above_hull_meV_per_atom": 0, "magnetic_order": "none"}, "notes_on_the_results": {"notes": ["Aligned by the mean electrostatic potential, HSE06's valence-band top lies 0.89 eV below r²SCAN's, and its conduction-band bottom 0.05 eV above r²SCAN's, whose gap is 7.16 eV with the supercell's settings. Unless it is said below, a deep level stays put while those edges move, so its depth changes by that edge's shift.", "With r²SCAN, VASP also relaxed the states that are stable or nearly so in a larger supercell, of 190 atoms whose images lie 12.7 Å apart, and corrected them likewise. That changed their energies by +0.09 eV at +1 with the hole trapped and −0.09 eV at 0. The results include those changes, while the structures, the relaxation that follows a capture and any other state's energy are the first cell's. Counting from the valence-band top, the first cell alone gave (+1/0) at 1.38 eV. A still larger cell might move (+1/0) by up to as much again, either way.", "At the level (+1/0) the hole is localised on a pair of O that were 2.32 Å apart. Its energy is taken from the orbital that it empties, in the distorted cell with that orbital filled, since r²SCAN would spread it out, and moves with the valence-band top from r²SCAN to HSE06.", "At a charge of 0, it has 6 O at 2.06 to 2.30 Å, where Al had 6 O at 1.86 to 1.97 Å, and lies 0.3 Å off the site. At a charge of +1 the defect has the localised hole. It is shared by two O, which close from 2.32 to 2.15 Å and hold 54% and 26% of its orbital.", "At a charge of −2 it or the atoms near it can rearrange, but the best such structure that was found misses being stable by 0.64 eV where it comes nearest: it has 6 O at 2.11 to 2.30 Å, where Al had 6 O at 1.86 to 1.97 Å, and lies 0.3 Å off the site, and one Al atom has moved 0.8 Å towards the defect's site.", "At a charge of +1 the defect can capture an electron from the conduction-band bottom, which frees 6.89 eV. The atoms then move, by 1.7 amu^½ Å in mass-weighted distance, and give 1.58 eV to phonons, so the emission peaks at 5.31 eV. Of that relaxation, 0.49 eV is the correction for the cell's size, mostly for the ions' polarisation beyond it. The motion and its forces are only those within the cell. By the forces that set off that motion, the phonons' mean energy is 83 meV, and so the Huang–Rhys factor is 19. That makes the band 0.85 eV wide at half its height in the cold, and 0.89 eV at 300 K. The two states' parabolas cross 4.5 eV up, which is the classical barrier to capture without light. Any error in HSE06's gap passes into these energies. Stiff modes rule the phonons' mean energy, so the Huang–Rhys factor is a lower bound. In our tests in GaN, this method's emission peaks were 0.15 to 0.9 eV too low.", "At a charge of +2 at least one starting structure didn't settle, or rearranged the whole cell, and is left out.", "By this method a hole also traps itself in the perfect crystal, by 0.81 eV, so no more than the rest of its depth binds it to the defect.", "With the Fermi level at the valence-band top, the formation energy is 3.08 eV at a charge of +2. By these runs that charge is never stable, and in a larger cell the defect may not keep it.", "An electron that might trap itself beside it wasn't sought. Only the nearest neighbours are listed, so longer bonds may be left out. Where Y has a partly filled d shell, its levels are less sure, since r²SCAN misplaces such a shell. HSE06 often makes so wide a gap too narrow, by a few tenths of an eV or, in the widest, by over 2 eV, so levels may lie further from one edge or both than is given, and one just inside the true gap may be missed. The edges' error also passes into the formation energies of charged states, and of those with a shallow or localised carrier.", "The functionals r²SCAN and DD-RSH-CAM agree that this defect can turn positive (a donor level), but not on whether it can also turn negative (an acceptor level): in r²SCAN it is stable at a charge of +1 and 0; in DD-RSH-CAM at +2, +1, 0 and −2. A level counts here however deep it is, and needn't dope the crystal. The defect has no settled list of charges in HSE06. The one level that can be compared is (+1/0): r²SCAN and DD-RSH-CAM put it 15% and 18% of the way up their gaps, and differ by 3% of the gap. Levels that aren't settled in HSE06 are left out of this comparison, and the functionals may differ more on those. These results aren't independent: each hybrid starts from r²SCAN's structures and spins and tries no other charge, and r²SCAN takes HSE06's band edges.", "Across a series of dopants on Al's site in this crystal, r²SCAN, HSE06 and DD-RSH-CAM agree on the trend of the levels that all three give as values. Among 5 dopants, 13 pairs of those levels have the same charges and lie at least 5% of the gap apart in some functional, and all three put 13 of these pairs in the same order. That leaves out any level that one of them doesn't settle, on which they may agree less. On whether a dopant can turn positive, negative, both or neither anywhere in the gap, they agree for 6 of the 6 whose stable charges all three give."]}, "run_times": {"this_property": ["Our DFT code, r²SCAN single point (10 atoms, 100 k-points): 6 s on 4 vCPUs (Intel Xeon).", "Our DFT code, HSE06 single point with band energies (10 atoms, 4×4×4 k-mesh, bands at 1 k-point): 9 s on 16 vCPUs (AMD EPYC).", "Our DFT code, r²SCAN single point with band energies (10 atoms, 6×6×6 k-mesh, bands at 4 k-points): 5 s on 4 vCPUs (Intel Xeon).", "Our DFT code, r²SCAN DFPT Γ-point phonons, permittivity and Born charges with their ground state (10 atoms, 100 k-points, further k-points of its own for the field's response): 9 s on 16 vCPUs (AMD EPYC).", "pydefect, finite-size charge corrections, 31 runs: 2 to 5 s each on 4 vCPUs (AMD EPYC), summing to 80 s.", "Its runs, timed or not, include those on the perfect crystal, and any on an element, but not those behind its hull of competing phases."]}}